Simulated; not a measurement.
{"formula": "Fr2YbAgCl6", "space_group": "Fm-3m", "property": "Bader charges", "method": {"name": "r²SCAN+rVV10, with Bader's analysis of the density", "program": "our DFT code", "known_error": "In our tests on over 100 crystals, our DFT code's and VASP's mean charges of an element differed by 0.01 e in the median, and by about 0.3 e at most, in perchlorates, where our DFT code's match a calculation with all the electrons."}, "notes": ["A Bader charge is not an oxidation state: in a salt it's usually smaller, and in an alloy it also counts how the atoms share the space.", "Our own script averages the atoms' charges, and gives any maximum of the density on a bond between two like atoms of a non-metal or metalloid to those atoms.", "The values leave out spin–orbit coupling.", "The remaining notes are on the crystal's structure and ground state.", "Nearly all the compounds of Fr from which the hull is built are copies of like elements' compounds, so a missing competing phase is likelier than usual.", "r²SCAN binds trivalent Yb too weakly, by about 0.6 eV for each Yb atom beyond its usual error, and divalent YbCl₂ by 0.4, in our tests against measurement. It also puts Yb's filled 4f levels too high, which narrows the gap of a compound of divalent Yb or closes it.", "Beside the open 4f shell of trivalent Ce, Eu or Yb, the gap in r²SCAN+rVV10 usually opens at the 4f levels, and was 4 to 8 times too narrow in our tests on five oxides.", "r²SCAN+rVV10 can choose the wrong magnetic order, or give one to a crystal that really has none."], "caution": "The crystal's structure or ground state is in some doubt; see the notes after the results.", "structure": {"cell": {"a": 10.584}, "sites": [["Fr", "8c", 0.25, 0.25, 0.25], ["Ag", "4a", 0, 0, 0], ["Yb", "4b", 0.5, 0.5, 0.5], ["Cl", "24e", 0.2546, 0, 0]], "relaxed_in": "r²SCAN+rVV10", "starting_structure": "a guess, made by putting other elements into another crystal's structure, with its cell estimated from like compounds, by learned potentials and a fit to DFT's volumes"}, "values": {"mean_charges_e": {"Fr": 0.89, "Ag": 0.7, "Yb": 2.0, "Cl": -0.75}, "mean_basin_volumes_Å3": {"Fr": 40.8, "Ag": 18.3, "Yb": 13.7, "Cl": 30.5}}, "ground_state": {"method": "r²SCAN+rVV10", "program": "our DFT code", "energy_above_hull_meV_per_atom": 0, "magnetic_order": "antiferromagnetic"}, "notes_on_the_results": {"notes": ["The remaining notes are on the crystal's structure and ground state.", "In its magnetic order, a distortion strains the crystal by up to 0.3% and shifts atoms by up to 0.02 Å, which is averaged out in the structure that is given."]}, "run_times": {"this_property": ["Our DFT code, r²SCAN+rVV10 single point with Bader charges (20 atoms, 64 k-points, spin-polarised): 57 s on 16 vCPUs (Intel Xeon)."]}}